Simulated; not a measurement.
{"formula": "Zr3PdPt2In3", "space_group": "P-62m", "property": "Bader charges", "method": {"name": "r²SCAN, with Bader's analysis of the density", "program": "our DFT code", "known_error": "In our tests on over 100 crystals, our DFT code's and VASP's mean charges of an element differed by 0.01 e in the median, and by about 0.3 e at most, in perchlorates, where our DFT code's match a calculation with all the electrons."}, "notes": ["A Bader charge is not an oxidation state: in a salt it's usually smaller, and in an alloy it also counts how the atoms share the space.", "Our own script averages the atoms' charges, and gives any maximum of the density on a bond between two like atoms of a non-metal or metalloid to those atoms.", "Electrons between the atoms, as in an electride, count as an atom's unless the density has a maximum there.", "The values leave out spin–orbit coupling."], "structure": {"cell": {"a": 7.476, "c": 3.618}, "sites": [["Zr", "3f", 0.4034, 0, 0], ["Pd", "1a", 0, 0, 0], ["Pt", "2d", "1/3", "2/3", 0.5], ["In", "3g", 0.7353, 0, 0.5]], "relaxed_in": "r²SCAN", "starting_structure": "a calculated one from the Open Quantum Materials Database"}, "values": {"mean_charges_e": {"Zr": 1.69, "Pd": -1.24, "Pt": -1.98, "In": 0.05}, "mean_basin_volumes_Å3": {"Zr": 14.7, "Pd": 20.6, "Pt": 26.0, "In": 19.5}}, "ground_state": {"method": "r²SCAN", "program": "our DFT code", "energy_above_hull_meV_per_atom": 0, "magnetic_order": "none"}, "run_times": {"this_property": ["Our DFT code, r²SCAN single point with Bader charges (9 atoms, 686 k-points): 40 s on 4 vCPUs (AMD EPYC)."]}}